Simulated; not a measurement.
{"formula": "La3PtIn3Ge2", "space_group": "P-62m", "property": "Bader charges", "method": {"name": "r²SCAN, with Bader's analysis of the density", "program": "our DFT code", "known_error": "In our tests on over 100 crystals, our DFT code's and VASP's mean charges of an element differed by 0.01 e in the median, and by about 0.3 e at most, in perchlorates, where our DFT code's match a calculation with all the electrons."}, "notes": ["A Bader charge is not an oxidation state: in a salt it's usually smaller, and in an alloy it also counts how the atoms share the space.", "Our own script averages the atoms' charges, and gives any maximum of the density on a bond between two like atoms of a non-metal or metalloid to those atoms.", "Electrons between the atoms, as in an electride, count as an atom's unless the density has a maximum there.", "The values leave out spin–orbit coupling."], "structure": {"cell": {"a": 7.587, "c": 4.502}, "sites": [["La", "3f", 0.4079, 0, 0], ["Pt", "1a", 0, 0, 0], ["In", "3g", 0.7634, 0, 0.5], ["Ge", "2d", "1/3", "2/3", 0.5]], "relaxed_in": "r²SCAN", "starting_structure": "a calculated one from the Alexandria database"}, "values": {"mean_charges_e": {"La": 1.41, "Pt": -1.55, "In": 0.01, "Ge": -1.35}, "mean_basin_volumes_Å3": {"La": 23.6, "Pt": 26.6, "In": 23.5, "Ge": 28.3}}, "ground_state": {"method": "r²SCAN", "program": "our DFT code", "energy_above_hull_meV_per_atom": 0, "magnetic_order": "none"}, "run_times": {"this_property": ["Our DFT code, r²SCAN single point with Bader charges (9 atoms, 539 k-points): 44 s on 4 vCPUs (AMD EPYC)."]}}